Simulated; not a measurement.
{"formula": "Ni6CuGa5", "space_group": "Cmmm", "property": "relaxed structure and formation energy", "method": {"name": "r²SCAN", "program": "dft", "known_error": "On alloys and other crystals with few anions or none in our tests, it missed measured formation enthalpies by 0.05 eV per atom and volumes by 1.5% on average. Its competing phases and elements may have used any of our builds. Put on one zero, their energies agreed within 0.13 meV per atom in nine of ten, but about one magnetic run in fifty ended in another state."}, "notes": ["The hull is built from a list of measured and predicted phases of these elements, in the same method. Most of those were relaxed by a learned potential and then loosely by DFT, which in a few left the potential's cell as it was.", "In our tests the cohesive energies of 22 transition metals missed by 0.4 eV per atom on average, and a compound carries its elements' errors in proportion.", "The states at the Fermi level are averaged over about 0.1 eV.", "A label such as Ni1 counts that element's sites, in the structure's order.", "The formation energy is relative to ferromagnetic fcc Ni, fcc Cu and α-Ga.", "Our list of phases has no other structure of this formula, so none was compared."], "structure": {"cell": {"a": 3.975, "b": 11.965, "c": 5.926}, "sites": [["Ni", "4k", 0, 0, 0.2646], ["Ni", "8n", 0, 0.3297, 0.2459], ["Cu", "2b", 0.5, 0, 0], ["Ga", "2c", 0.5, 0, 0.5], ["Ga", "4i", 0, 0.1574, 0], ["Ga", "4j", 0, 0.1684, 0.5]], "relaxed_in": "r²SCAN", "before_relaxation": {"source": "a calculated one from the Alexandria database", "space_group": "Cmmm", "cell": {"a": 4.015, "b": 12.094, "c": 6.037}, "sites": [["Ni", "4k", 0, 0, 0.2669], ["Ni", "8n", 0, 0.3294, 0.2448], ["Cu", "2b", 0.5, 0, 0], ["Ga", "2c", 0.5, 0, 0.5], ["Ga", "4i", 0, 0.1562, 0], ["Ga", "4j", 0, 0.1689, 0.5]]}}, "values": {"formation_energy_eV_per_atom": -0.33, "energy_above_hull_meV_per_atom": 26, "cohesive_energy_eV_per_atom": 4.16, "band_gap_eV": 0.0, "states_at_fermi_level_per_eV_per_atom": 0.46, "unenhanced_sommerfeld_coefficient_mJ_per_K2_per_mol_of_atoms": 1.1, "density_g_per_cm3": 9.01, "volume_Å3_per_atom": 11.74, "magnetic_order": "none", "dimensions_of_bonding": 3, "is_polar": false, "nearest_neighbours_Å": {"Ni–Ga": 2.43, "Ni–Cu": 2.5}, "neighbours": {"Ni1": "6 Ga (2 at 2.43 and 4 at 2.45 Å), 2 Cu at 2.53 Å and 5 Ni (1 at 2.79 and 4 at 2.85 Å)", "Ni2": "7 Ga at 2.45 to 2.53 Å, 1 Cu at 2.50 Å and 5 Ni (2 at 2.75, 2 at 2.85 and 1 at 2.91 Å)", "Cu": "8 Ni (4 at 2.50 and 4 at 2.53 Å) and 4 Ga at 2.74 Å", "Ga1": "8 Ni (4 at 2.43 and 4 at 2.53 Å) and 4 Ga at 2.83 Å", "Ga2": "8 Ni (2 at 2.45, 4 at 2.47 and 2 at 2.52 Å) and 2 Cu at 2.74 Å", "Ga3": "8 Ni (4 at 2.45 and 4 at 2.49 Å) and 4 Ga (2 at 2.79 and 2 at 2.83 Å)"}, "shortest_distances_of_other_pairs_Å": {"Cu–Cu": 3.98}, "lowest_mixture_of_other_formulas": [{"formula": "NiGa", "space_group": "P6/mmm", "share_of_atoms": 0.458, "formation_energy_eV_per_atom": -0.402, "structure_is_by_analogy": true}, {"formula": "Ni13Ga9", "space_group": "C2/m", "share_of_atoms": 0.458, "formation_energy_eV_per_atom": -0.376, "structure_is_from": "the Materials Project"}, {"formula": "Cu", "share_of_atoms": 0.083}], "energy_above_that_mixture_meV_per_atom": 26}, "notes_on_the_results": {"notes": ["DFT reaches this structure both by itself and after a learned potential has taken the relaxation's first steps. No distortion of lower symmetry was looked for, except any that an order of spins or orbitals brings, so the crystal may be unstable against one.", "The NiGa in the mixture lies 41 meV per atom below a measured form, which is in space group Pm-3m (COD 1523760).", "The relaxed crystal is itself among the listed phases, one from Alexandria.", "No lower state came from starting with parallel or opposed spins."]}, "run_times": {"relaxation_and_ground_state": ["The learned potential PET-OMat, first guess at the structure, which DFT may not use (12 atoms): 9 s on 4 vCPUs (Intel Xeon).", "r²SCAN single point, 12 runs (12 atoms): from 7 s (216 k-points, light settings) to 47 s (216 k-points, spin-polarised, light settings) on 4 vCPUs (AMD EPYC), summing to 4.1 min.", "r²SCAN single point, 2 runs (spin-polarised, light settings): 10 s (12 atoms, 216 k-points) and 18 s (24 atoms, 135 k-points) on 16 vCPUs (AMD EPYC).", "r²SCAN relaxation, 2 runs (12 atoms): 15 s (600 k-points, 6 steps) and 24 s (300 k-points, 14 steps) on 16 vCPUs (AMD EPYC).", "r²SCAN relaxation (12 atoms, 120 k-points, 5 steps): 14 s on 4 vCPUs (AMD EPYC).", "r²SCAN single point with band energies (12 atoms, 320 k-points, bands at 261 k-points): 15 s on 16 vCPUs (AMD EPYC).", "Together these used 40 vCPU-minutes."]}}